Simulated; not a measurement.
{"formula": "RbRhNp2S4", "space_group": "Cmcm", "property": "Mössbauer parameters", "of": {"nucleus": "237Np"}, "method": {"name": "r²SCAN", "program": "dft", "known_error": "In our tests its isomer shifts missed 6 measured ones by 6 mm/s on average, of a range of 92."}, "notes": ["The parameters are for atoms at rest. They are calculated with harder PAW data than usual. Velocities are for the γ ray of 59.54 keV. The coupling is eQVzz, for the ground level's tabulated quadrupole moment Q of +3886 mb (Stone, IAEA, INDC(NDS)-0833, 2021).", "The isomer shift is against NpAl₂, from the density at the nucleus by a straight line that is fitted to the measured shifts of 6 sites. So few sites, of which only one is in a metal, make the known error itself unsure. The one of Np(VI) was missed by 16 mm/s when it was left out of the fit. We haven't compared this nucleus's calculated couplings with measured ones.", "Spin–orbit coupling is left out, which can move the gradients at and beside Np. In our tests it moved some heavy elements' by next to nothing, and Bi's in Bi₂Se₃ by over half.", "The gradients are those of the magnetic state, whose order, uneven filling of the orbitals or slight distortion can give a site a gradient or an asymmetry that the structure's symmetry forbids.", "The remaining notes are on the crystal's structure and ground state.", "A partly filled 5f shell has several states in r²SCAN, and a calculation can end in one that is up to 0.1 eV per atom above the lowest, with another gap and another ranking of the magnetic orders. In our tests, r²SCAN's volumes for metals with moments on uranium, plutonium or americium ran from 6% too small to 15% too large.", "The ground state's moments on neptunium are the spins alone, without the orbital moments that spin–orbit coupling brings. The real moments on neptunium, and their order, may be quite different, and in many such metals they vanish.", "DFT can miss strong correlation in the 5f bands of neptunium, so the real states at the Fermi level may be quite different.", "r²SCAN can give a metal moments that are too large, or that the real one lacks, and can choose the wrong order."], "caution": "The crystal's structure or ground state is in some doubt; see the notes after the results.", "structure": {"cell": {"a": 3.899, "b": 14.231, "c": 13.855}, "sites": [["Rb", "4c", 0, 0.1043, 0.25], ["Rh", "4c", 0, 0.8357, 0.25], ["Np", "8f", 0, 0.3656, 0.0624], ["S", "4a", 0, 0, 0], ["S", "4c", 0, 0.425, 0.25], ["S", "8f", 0, 0.2645, 0.6078]], "relaxed_in": "r²SCAN", "starting_structure": "a calculated one from the Alexandria database"}, "values": {"sites": {"Np": {"isomer_shift_mm_per_s": 16, "quadrupole_coupling_mm_per_s": null}}}, "ground_state": {"method": "r²SCAN", "program": "dft", "energy_above_hull_meV_per_atom": 68, "magnetic_order": "ferrimagnetic", "kind_of_order_is_decided_in_this_method": false}, "notes_on_the_results": {"notes": ["At Np the calculation gives a quadrupole coupling eQVzz of −4.85 mm/s, from Vzz = −2.48 along a and η = 0.95, with Vzz in 10²¹ V/m².", "No quadrupole coupling is given as a value, since the f shell may be partly filled, and this calculation can't be relied on for which of its orbitals are filled.", "No hyperfine field is given, since at Np it usually comes mostly from the 5f electrons' orbital moment, which needs spin–orbit coupling.", "The remaining notes are on the crystal's structure and ground state.", "The magnetic order is undecided, since the lowest states are too close to rank with confidence."]}, "run_times": {"this_property": ["r²SCAN single point with electric field gradients, 2 runs (16 atoms, spin-polarised, 800 eV cutoff): 6.6 min (240 k-points) and 18 min (576 k-points) on 16 vCPUs (Intel Xeon)."]}}